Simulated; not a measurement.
{"formula": "Sc4ZrIn", "space_group": "Pmmm", "property": "orbital make-up of the electronic states", "method": {"name": "r²SCAN, with Löwdin's projections of the states", "program": "our DFT code", "known_error": "In our tests on 61 crystals, our DFT code and VASP agreed within 0.05 eV on a centre and 1 point on a share nine times in ten, but another choice of orbitals often changes a share by 10 to 60% of itself, and typically moves a centre by 0.1 eV, or by 0.3 for an early metal's d and 0.7 for a metal's p."}, "notes": ["Our DFT code projects the states on free atoms' orbitals, made orthogonal by Löwdin's method, and our own script averages over energy, so counts and shares are approximate.", "A shell's centre is the mean energy of the middle 80% of its filled states, over all its element's atoms, and its marks are the means around their 10% and 90% points. Its count includes its share of the bonds, so a formally empty shell has one too.", "Energies are from the Fermi level, and states are counted down to −17 eV. A shell may have gaps between its marks, so its centre is a mean and needn't be a level. Weight in a distant band can pull a mark far out, and the centre too.", "Densities of states are of both spins, and are converged to about 5%, except beside narrow peaks and in dips. Those at the Fermi level are averaged over about 0.1 eV, so beside a steep edge they take in its tail.", "The rest of the states lies in shells that aren't named, such as most elements' outer s, or in no orbital, as between the atoms. Most metals' empty p shells aren't projected on, so their neighbours' counts and shares take in part of that weight.", "The d shell of Sc is wide enough to take in part of the neighbours' states, so its weight in the filled states and at the Fermi level can be too high.", "These states are calculated without spin–orbit coupling, which would split In 5p."], "caution": "The crystal's structure or ground state is in some doubt; see the notes after the results.", "structure": {"cell": {"a": 3.296, "b": 4.446, "c": 9.68}, "sites": [["Sc", "2q", 0, 0, 0.3383], ["Sc", "2t", 0.5, 0.5, 0.1624], ["Zr", "1a", 0, 0, 0], ["In", "1h", 0.5, 0.5, 0.5]], "relaxed_in": "r²SCAN", "starting_structure": "a calculated one from the Alexandria database"}, "values": {"filled_shells": {"Sc 3d": {"electrons_per_atom": 1.8, "centre_eV": -1.0, "lower_mark_eV": -2.6, "upper_mark_eV": -0.2}, "Zr 4d": {"electrons_per_atom": 3.3, "centre_eV": -1.03, "lower_mark_eV": -2.1, "upper_mark_eV": -0.3}, "In 5s": {"electrons_per_atom": 1.2, "centre_eV": -5.71, "lower_mark_eV": -7.3, "upper_mark_eV": -2.8}, "In 5p": {"electrons_per_atom": 2.7, "centre_eV": -2.05, "lower_mark_eV": -4.8, "upper_mark_eV": -0.6}}, "states_at_the_fermi_level_per_eV_per_atom": 0.99, "mean_states_per_eV_per_atom_in_ranges_from_the_fermi_level": {"−1.5 to 0 eV": 1.09, "−0.3 to 0 eV": 1.08, "0 to 0.3 eV": 0.92, "0 to 1.5 eV": 1.25}, "shares_at_the_fermi_level_percent": {"Sc 3d": 65, "Zr 4d": 16, "In 5p": 5, "the rest": 14}, "states_at_the_fermi_level_per_eV_per_atom_of_its_element": {"Sc 3d": 0.97, "Zr 4d": 0.93, "In 5s": 0.023, "In 5p": 0.28}}, "ground_state": {"method": "r²SCAN", "program": "our DFT code", "energy_above_hull_meV_per_atom": 90, "magnetic_order": "ferrimagnetic"}, "notes_on_the_results": {"notes": ["Within 1.5 eV of the Fermi level the density of states, per eV and atom and averaged over about 0.1 eV, is highest (1.50) at +0.55 eV. Within 1.5 eV of the Fermi level it is lowest (0.66) at −1.35 eV.", "The remaining notes are on the crystal's structure and ground state.", "DFT often gives a metal weak moments that the real one lacks, so this one's may not be real."]}, "run_times": {"this_property": ["Our DFT code, r²SCAN single point with density of states (6 atoms, 352 k-points, 2,100-point k-mesh for the density of states, spin-polarised): 44 s on 16 vCPUs (AMD EPYC)."]}}